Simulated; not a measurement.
{"formula": "ZrSn2", "space_group": "Fddd", "property": "phonon spectrum", "method": {"name": "harmonic phonons by finite displacements in r²SCAN", "program": "The DFT code for the forces and phonopy 4.13 for the interpolation, with our own scripts for the force constants and sums", "known_error": "In our tests on crystals that r²SCAN makes metals without moments, the entropy at 298 K was typically 2% from the measured one and at worst 13% too low (13 crystals), the highest optical frequency at Γ, without any longitudinal shift, typically 4% and at worst 14% (14), and the zone's boundary wasn't tested."}, "notes": ["The force constants are from frozen waves at 5 distinct wavevectors, on a superlattice that is at least 11 Å across.", "The electrons are smeared by 0.15 eV, which weakens any anomaly that comes from the Fermi surface.", "The sums over the modes are given whether or not the crystal survives to each temperature, and leave out anharmonicity, thermal expansion and the electrons' part.", "The k-points can move a metal's low modes far: in our tests a denser mesh raised one by half in one metal, and made a large imaginary one real in another.", "An instability that the Fermi surface causes between the calculated wavevectors could be missed, as could a weak one to a uniform strain.", "The Debye temperature is that of a Debye spectrum with the same mean frequency, and can lie far from the usual one, which rests on the sound waves.", "The dispersion's lines are in the reciprocal axes of the conventional cell, and run from Γ up to the wave that doubles the primitive cell. A point with * is interpolated, which is least sure for the lowest branches, and can make a real mode imaginary.", "Wavevectors q are in the reciprocal axes of the conventional cell. After ≡ comes the shortest equivalent one.", "The values leave out spin–orbit coupling."], "caution": "The crystal's structure or ground state is in some doubt; see the notes after the results.", "structure": {"origin_choice": 2, "cell": {"a": 5.692, "b": 9.658, "c": 9.952}, "sites": [["Zr", "8a", 0.125, 0.125, 0.125], ["Sn", "16f", 0.125, 0.456, 0.125]], "relaxed_in": "r²SCAN", "starting_structure": "a calculated one from the Materials Project"}, "values": {"has_imaginary_modes": false, "highest_frequency_cm-1": 215, "optical_frequencies_at_gamma_cm-1": [64, 90, 95, 100, 109, 110, 129, 136, 138, 156, 161, 176, 190, 206, 214], "frequencies_at_zone_boundary_cm-1": {"q = (0, 0, 1)": [52, 52, 94, 94, 100, 100, 124, 124, 149, 149, 151, 151, 157, 157, 172, 172, 180, 180], "q = (0, 1, 0)": [56, 56, 79, 79, 96, 96, 99, 99, 115, 115, 146, 146, 148, 148, 186, 186, 212, 212], "q = (1/2, 1/2, 1/2)": [63, 84, 86, 90, 90, 99, 100, 124, 128, 138, 140, 156, 165, 166, 167, 178, 202, 203], "q = (1, 0, 0) ≡ (0, 1, 1)": [84, 84, 91, 91, 91, 91, 135, 135, 139, 139, 155, 155, 160, 160, 161, 161, 181, 181]}, "dispersion_cm-1": {"(ζ, 0, 0)": {"ζ = 0": [0, 0, 0, 64, 90, 95, 100, 109, 110, 129, 136, 138, 156, 161, 176, 190, 206, 214], "ζ = 1/4*": [37, 40, 60, 79, 91, 99, 102, 104, 113, 130, 140, 146, 156, 162, 178, 188, 204, 212], "ζ = 1/2*": [65, 67, 84, 92, 100, 102, 107, 111, 129, 130, 150, 152, 155, 162, 178, 180, 199, 204], "ζ = 3/4*": [73, 82, 88, 92, 94, 106, 123, 128, 132, 145, 149, 156, 158, 158, 167, 168, 188, 192], "ζ = 1": [84, 84, 91, 91, 91, 91, 135, 135, 139, 139, 155, 155, 160, 160, 161, 161, 181, 181]}, "(0, ζ, 0)": {"ζ = 0": [0, 0, 0, 64, 90, 95, 100, 109, 110, 129, 136, 138, 156, 161, 176, 190, 206, 214], "ζ = 1/4*": [19, 29, 40, 64, 93, 96, 97, 107, 109, 127, 131, 144, 155, 158, 178, 190, 206, 214], "ζ = 1/2*": [36, 51, 64, 75, 91, 98, 101, 102, 106, 117, 136, 148, 152, 152, 180, 190, 208, 215], "ζ = 3/4*": [49, 57, 72, 85, 95, 99, 101, 102, 103, 115, 142, 148, 149, 149, 183, 189, 210, 214], "ζ = 1": [56, 56, 79, 79, 96, 96, 99, 99, 115, 115, 146, 146, 148, 148, 186, 186, 212, 212]}, "(0, 0, ζ)": {"ζ = 0": [0, 0, 0, 64, 90, 95, 100, 109, 110, 129, 136, 138, 156, 161, 176, 190, 206, 214], "ζ = 1/4*": [16, 23, 46, 70, 90, 101, 101, 102, 121, 129, 132, 141, 156, 163, 174, 188, 203, 211], "ζ = 1/2*": [31, 43, 83, 84, 93, 101, 102, 119, 122, 129, 135, 148, 155, 165, 170, 183, 197, 204], "ζ = 3/4*": [43, 54, 88, 93, 100, 108, 110, 129, 130, 138, 147, 152, 153, 164, 168, 178, 186, 191], "ζ = 1": [52, 52, 94, 94, 100, 100, 124, 124, 149, 149, 151, 151, 157, 157, 172, 172, 180, 180]}}, "density_of_states": {"bin_width_cm-1": 20, "percent_of_modes": [0, 1, 3, 8, 19, 12, 13, 16, 13, 8, 7]}, "mean_frequency_cm-1": 130, "mean_frequency_by_element_cm-1": {"Zr": 154, "Sn": 118}, "debye_temperature_of_the_mean_frequency_K": 250, "widest_gap_cm-1": 0, "zero_point_energy_meV_per_atom": 24.2, "vibrational_free_energy_meV_per_atom": {"50 K": 24, "100 K": 19, "200 K": -5, "298 K": -39, "600 K": -190, "1000 K": -449}, "vibrational_entropy_J_per_K_mol_atoms": {"50 K": 4.5, "100 K": 14.4, "200 K": 29.1, "298 K": 38.5, "600 K": 55.7, "1000 K": 68.3}, "isochoric_heat_capacity_J_per_K_mol_atoms": {"50 K": 9.6, "100 K": 18.6, "200 K": 23.1, "298 K": 24.1, "600 K": 24.7, "1000 K": 24.9}, "isochoric_specific_heat_at_298_K_J_per_g_K": 0.22, "mean_on_site_force_constant_N_per_m": {"Zr": 135, "Sn": 109}, "rms_displacement_along_one_axis_at_298_K_Å": {"Zr": 0.072, "Sn": 0.081}, "rms_displacement_along_one_axis_at_0_K_Å": {"Zr": 0.037, "Sn": 0.037}, "rms_displacement_by_axis_at_298_K_Å": {"Zr": {"a": 0.07, "b": 0.077, "c": 0.068}, "Sn": {"a": 0.081, "b": 0.088, "c": 0.074}}}, "ground_state": {"method": "r²SCAN", "program": "dft", "energy_above_hull_meV_per_atom": 0, "magnetic_order": "none"}, "notes_on_the_results": {"notes": ["The zone's boundary is listed only where a wave doubles the cell. The softest mode there has 77% of its kinetic energy on Sn and 23% on Zr, and moves the atoms mostly along b. Sn moves furthest.", "The spectrum has no gap wider than 6 cm⁻¹.", "The remaining notes are on the crystal's structure and ground state.", "Learned potentials relaxed some other structures of this formula and put them higher, and DFT didn't calculate them, so one may still be lower."]}, "run_times": {"this_property": ["r²SCAN single point (6 atoms, 768 k-points): 21 s on 4 vCPUs (AMD EPYC).", "r²SCAN single point, 24 runs: from 15 s (6 atoms, 768 k-points) to 54 s (12 atoms, 384 k-points) on 16 vCPUs (AMD EPYC), summing to 14 min.", "phonopy, phonon spectrum and thermal properties from given force constants (6 atoms): 1 s on 4 vCPUs (Intel Xeon).", "phonopy, phonon density of states from given force constants (6 atoms): 1 s on 4 vCPUs (Intel Xeon).", "phonopy, phonon dispersion from given force constants (6 atoms): 1 s on 4 vCPUs (Intel Xeon).", "Together these used 3.7 vCPU-hours."]}}